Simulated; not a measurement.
{"material": "amorphous As₃₂Ge₃₂Se₃₆", "nominal_atomic_percent": {"As": 32.0, "Ge": 32.0, "Se": 36.0}, "how_its_cells_were_made": "A learned potential (a NEP) cooled 6 melts of about 100 atoms (starting temperature 1200 K) at 0.7 K/ps, under 0.3 GPa, and another, PET-MAD, annealed them. VASP, in r²SCAN+rVV10 without spin, then relaxed each glass's atoms and volume at 0 K. The melts were cooled under a load, which was chosen to bring six trial glasses near their measured densities. So fast a quench leaves more disorder than a real glass has, and the composition may really crystallise or unmix.", "cell": "Number 1 of 6. One cell's values scatter about the glass's.", "atoms_in_the_cell": {"As": 32, "Ge": 32, "Se": 36}, "structure": {"method": "A learned potential's quench, last relaxed in r²SCAN+rVV10 by our DFT code.", "cubic_cell_side_angstrom": 13.769, "positions_angstrom": {"As": [[2.48, 11.8, 6.86], [1.25, 11.97, 9.01], [1.07, 6.48, 12.37], [3.05, 9.12, 0.61], [12.97, 7.46, 11.21], [1.16, 4.02, 12.73], [1.83, 6.95, 0.9], [1.76, 0.18, 5.92], [3.27, 5.45, 5.91], [10.57, 1.58, 8.05], [1.76, 3.82, 4.75], [6.32, 1.9, 11.89], [0.82, 9.66, 9.54], [11.96, 0.36, 11.89], [9.64, 11.08, 6.87], [0.9, 0.15, 13.62], [3.92, 2.64, 8.44], [0.18, 3.24, 6.53], [5.27, 0.57, 8.94], [11.09, 6.03, 11.68], [6.89, 6.86, 6.06], [2.87, 6.3, 10.68], [0.32, 3.84, 10.39], [0.36, 1.4, 9.93], [11.71, 3.62, 11.13], [6.97, 2.19, 0.49], [11.98, 5.79, 4.45], [0.47, 5.6, 3.54], [4.79, 5.68, 12.09], [5.0, 7.35, 2.3], [4.96, 2.93, 6.2], [11.79, 6.02, 0.29]], "Ge": [[6.32, 13.12, 11.46], [9.21, 10.82, 11.39], [5.94, 7.82, 11.83], [6.81, 1.88, 7.51], [2.98, 8.71, 10.02], [5.19, 5.96, 4.37], [3.96, 5.69, 0.73], [7.19, 7.03, 1.29], [3.97, 0.98, 5.01], [2.84, 13.36, 1.27], [11.02, 3.51, 4.52], [1.6, 7.07, 5.19], [12.58, 3.8, 13.41], [12.44, 1.49, 5.2], [4.99, 3.39, 1.52], [1.71, 1.71, 7.87], [12.73, 5.48, 6.77], [1.85, 9.8, 2.63], [11.96, 2.1, 1.3], [9.72, 5.25, 1.3], [4.82, 12.45, 7.31], [9.96, 0.89, 10.43], [12.08, 12.18, 4.83], [5.4, 6.35, 8.14], [9.6, 3.83, 7.8], [6.63, 12.23, 1.22], [2.09, 0.61, 11.55], [7.66, 9.66, 9.56], [5.93, 10.16, 7.76], [9.44, 11.06, 3.08], [13.65, 11.61, 13.5], [12.54, 11.34, 2.0]], "Se": [[9.92, 2.98, 2.38], [1.95, 12.15, 3.13], [8.11, 12.42, 13.13], [7.36, 8.81, 13.46], [6.88, 0.52, 2.29], [11.03, 5.64, 8.46], [13.4, 9.06, 2.53], [8.88, 2.48, 11.76], [9.95, 13.22, 3.88], [10.98, 0.16, 0.36], [7.79, 5.18, 13.63], [3.72, 1.98, 12.52], [1.49, 9.99, 12.69], [8.75, 0.72, 6.74], [3.12, 12.57, 10.42], [9.01, 4.28, 5.55], [4.5, 12.04, 0.16], [10.57, 9.86, 4.88], [4.1, 8.52, 7.86], [9.78, 9.26, 8.41], [4.73, 9.78, 11.27], [8.98, 6.9, 2.85], [7.09, 10.58, 2.86], [5.57, 12.99, 5.08], [6.23, 3.96, 3.5], [7.4, 3.87, 8.76], [2.87, 8.97, 4.61], [11.69, 12.15, 7.42], [7.28, 7.26, 9.87], [8.45, 12.8, 9.91], [6.71, 9.24, 5.68], [12.3, 11.79, 11.44], [10.47, 10.31, 1.12], [3.37, 1.65, 2.58], [0.33, 7.36, 7.24], [13.59, 1.76, 2.98]]}}, "density": {"method": "The volume that VASP's r²SCAN+rVV10 gave after the learned potential's quench.", "known_error": "It was about 4% under the measured density in 32 chalcogenide glasses and films.", "g_per_cm3": 4.81}, "thermal_conductivity": {"method": "Calculated by the harmonic theory of Allen and Feldman, in r²SCAN+rVV10 without spin, by our plane-wave PAW DFT code. That relaxed the cell's atoms again at its volume, to 0.003 eV/Å, and found its force constants by perturbation theory, at 300 eV and Γ. They were interpolated to 4×4×4 wavevectors. The long-ranged forces of the Born charges are left out in this cell, where the filled and empty levels at that k-point, which may be a defect's, lie within 0.5 eV, and the levels there are smeared by 0.05 eV. A mode's diffusivity sums its couplings to the others by the heat flux, and we gave that sum's delta function a Gaussian's standard deviation of 0.45 meV, which is four spacings of the lower half of the modes. The modes have Bose–Einstein statistics, and the structure is frozen at every temperature. Anharmonicity, the long free paths of sound waves, any electrons' heat and a film's interfaces are left out.", "known_error": "It usually reads low, and it failed its check on changes. For about 35 chalcogenide glasses and films at room temperature, it gave a median of about 0.75 of the measured value, and 0.6 to 1.15 for eight in ten. Most bulk selenides read about 0.7, as did Ge₂Sb₂Te₅, the best-measured film, while one laboratory's films and two Te-rich glasses mostly read high. It followed the changes among bulk Ge–Ga–Se glasses, but among like tellurides it did worse than assuming none. Other temperatures are unchecked, and many such glasses soften or crystallise below 600 K.", "at_300_k_w_per_m_k": 0.192, "along_x_y_and_z_at_300_k_w_per_m_k": [0.191, 0.183, 0.202], "by_temperature_w_per_m_k": {"100 K": 0.17, "150 K": 0.182, "200 K": 0.188, "250 K": 0.191, "300 K": 0.192, "400 K": 0.194, "500 K": 0.195, "600 K": 0.195}}, "run_times": ["r²SCAN+rVV10 relaxation, perturbation theory and Allen–Feldman sums in our DFT code (100 atoms): 883 s on 16 vCPUs (AMD EPYC)."]}